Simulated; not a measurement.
{"formula": "Au2PdIn", "space_group": "F-43m", "property": "optical response and colour of a metal", "method": {"name": "r²SCAN", "program": "dft", "known_error": "In our tests on 21 metals, its reflectance near 633 nm missed the measured one by 4 percentage points in the median, but by 19 to 28 in copper, TiN and AuAl₂, and in an earlier test by 38 in VN."}, "notes": ["The spectrum is that of independent particles, without local fields or spin–orbit coupling. The free electrons' damping isn't calculated, but taken as 0.1 eV. The transitions between bands are smeared by 0.1 eV, and their lifetimes, which would smooth peaks and dips, are left out.", "A reflectance is a flat surface's at normal incidence, and the colour is that of its mirror reflection in daylight. They and ε are means over polarisations. The film is free-standing and has that mean ε, and the sunlight is AM1.5G. The sphere is far smaller than the wavelength, and a value for a range is a mean over photon energy. The dip is the lowest clear local minimum from 390 to 750 nm, and its place is only rough.", "r²SCAN puts the filled d bands of Au too high, so any transitions from them begin too low, in a true metal by some tenths of an eV.", "The lowest plasmon is taken as the first energy at which ε₁ rises through zero with an ε₂ under 2, or under 5 if that zero is sharp."], "caution": "The crystal's structure or ground state is in some doubt; see the notes after the results.", "values": {"unscreened_plasma_energy_of_free_electrons_eV": 8.43, "lowest_plasmon_eV": null, "interband_onset_eV": null, "reflectance_percent": {"450 nm": 33, "550 nm": 52, "633 nm": 80, "650 nm": 87}, "permittivity_at_633_nm": {"ε1": -7.3, "ε2": 2.7}, "dip_in_reflectance": {"wavelength_nm": 460, "reflectance_percent": 32}, "interband_ε2": {"0.5 eV": 24, "0.75 eV": 6.2, "1 eV": 2.2, "1.25 eV": 1.1, "1.5 eV": 0.71, "2 eV": 2.5, "3 eV": 9.0, "5 eV": 6.2}, "plasmonic_quality_−ε1/ε2_at_633_nm": 2.7, "colour_CIELAB": {"L*": 78, "a*": 9, "b*": 22, "C*": 23}, "sunlight_absorbed_by_an_opaque_piece_percent": 23, "daylight_through_a_10_nm_film_percent": 55, "absorption_of_a_small_sphere_in_water_um2_per_um3": {"400 to 700 nm": 32, "700 to 1350 nm": 0.88}, "mean_interband_ε2_from_800_to_2500_nm": 4.5}, "structure": {"cell": {"a": 6.544}, "sites": [["Au", "4a", 0, 0, 0], ["Au", "4c", 0.25, 0.25, 0.25], ["Pd", "4b", 0.5, 0.5, 0.5], ["In", "4d", 0.75, 0.75, 0.75]], "relaxed_in": "r²SCAN", "starting_structure": "a calculated one from the Open Quantum Materials Database"}, "ground_state": {"method": "r²SCAN", "program": "dft", "energy_above_hull_meV_per_atom": 34, "magnetic_order": "none"}, "notes_on_the_results": {"notes": ["The mean ε₁ first rises through zero at 2.63 eV, but with an ε₂ of 5.8 that is too damped to count as a plasmon. The mean ε has no plasmon up to 24 eV.", "Up to 8 eV, the mean ε₂ of the transitions between bands has a local peak of 9.3 at 3.2 eV. It is already over 1 at 0.3 eV, the lowest energy that is looked at, so no onset is given. But it falls under 1 higher up. Counting only energies below 5 eV, it stays there longest from 1.31 eV, and that stretch ends at 1.89 eV.", "Between 0.5 and 5 eV, a small sphere of it in water absorbs with its most prominent peak at 2.05 eV, where its cross-section for each volume is 46 μm² per μm³ and ε is −5.2 + 4.2i. By 5 eV that cross-section has risen further, to 68. The sphere's plasmon needs ε₁ near −3.5 and a small ε₂.", "The remaining notes are on the crystal's structure and ground state.", "Another structure of this formula, one from Alexandria in space group P4/mmm, lies 31 meV per atom below the crystal."]}, "run_times": {"this_property": ["r²SCAN single point with independent-particle optics (4 atoms, 1,024 k-points, 63 bands, k·p interpolation between the k-points): 39 s on 4 vCPUs (Intel Xeon)."]}}